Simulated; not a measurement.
{"material": "amorphous Ge₄₈Se₅₂", "family": "infrared chalcogenide glasses", "design": {"base": "Ge", "second": "Se", "second_percent": 52, "third": null, "third_percent": 0, "fourth": null, "fourth_percent": 0}, "nominal_atomic_percent": {"Ge": 48.0, "Se": 52.0}, "method": "One cell of this glass, which learned potentials quenched from the melt and DFT then relaxed. One cell's values scatter about the glass's. The melts were cooled under a load, which was chosen to bring six trial glasses near their measured densities. So fast a quench leaves more disorder than a real glass has, and the composition may really crystallise or unmix. VASP then calculated the cells in r²SCAN+rVV10 at one k-point, without spin. A cell counts as relaxed if no force is over 0.15 eV/Å. A learned potential proposes how the ions follow a strain or a field, and directions in which it slides are pinned. That can leave one cell's modulus a fifth too high. The moduli are Voigt's averages, an upper bound. Neighbours are counted within 0.4 Å of the sum of their covalent radii but not across four-membered rings, and their means are over the atoms. The mean bond length averages each kind of bond's median. The formation energy is from the elements' crystals and molecules, whose runs had their own cutoff and k-meshes, with no correction. The electrons' responses are plain r²SCAN's. The spectrum is of independent electrons on a finer mesh, with the empty bands raised by HSE06's shift. Tauc's line is fitted where α is 100,000 to 400,000 per cm. The index is at 1550 nm, from that spectrum alone. The index leaves out the defects' absorption, below the Tauc gap or under 0.25 eV in r²SCAN. A nearly gapless cell's index can be a fifth from the others'.", "check_against_measurements": {"summary": "Against measurements on chalcogenide films and glasses, this method's mean error, and its root-mean-square error in a change, were: density 3% low and 4% (32 cases, and 1 with no value); Young's modulus 14% low and 20% (32 cases); index 7% high and 11% (18 cases); dielectric constant κ 4% high and 24% (8 cases, and 2 with no value); Tauc gap 22% low and 29% (27 cases). Over amorphous materials of all sorts, they were 1% high and 2% for 50 bond lengths, and 1% high and 13% for 53 coordination numbers. Between like materials the Tauc gap did no better than predicting no change. There were too few cases to judge dielectric constant κ. No formation energy or thermal conductivity was compared.", "properties": {"density": {"bar": "met", "least_change_taken_as_resolved": "10%"}, "Young's modulus": {"bar": "missed, with an error in a change of 20%, against a bar of 13% and 44% for predicting no change", "least_change_taken_as_resolved": "22%"}, "refractive index": {"bar": "missed, with an error in a change of 11%, against a bar of 3.5% and 22% for predicting no change", "least_change_taken_as_resolved": "13%"}, "mean bond length": {"bar": "missed, with an error in a change of 2.7% among films, against a bar of 2% and 22% for predicting no change", "least_change_taken_as_resolved": "4%"}, "mean coordination number": {"bar": "missed, with an error in a change of 13% (15% among films), against a bar of 10% and 69% for predicting no change", "least_change_taken_as_resolved": "17%"}}, "failed": {"Tauc gap, between like materials": "an error in a change of 29%, against a bar of 9% and 24% for predicting no change"}}, "atoms_in_the_cell": {"Ge": 48, "Se": 52}, "density_g_per_cm3": 4.736, "youngs_modulus_gpa": 29.491, "mean_coordination": 2.96, "mean_bond_length_angstrom": 2.48, "formation_energy_ev_per_atom": -0.139, "static_dielectric_constant": 17.915, "refractive_index": 3.285, "tauc_gap_ev": 1.1, "bulk_modulus_gpa": 21.997, "shear_modulus_gpa": 11.551, "electronic_dielectric_constant": 9.726, "hse06_gap_between_levels_at_gamma_ev": 1.051, "failures": [], "structure_from_the_learned_potential": {"cubic_cell_side_angstrom": 13.872, "positions_angstrom": {"Ge": [[11.646, 10.565, 0.563], [3.13, 9.428, 3.471], [13.273, 5.129, 8.014], [13.108, 9.593, 2.328], [9.299, 3.42, 3.42], [5.9, 2.099, 6.604], [1.582, 3.475, 0.906], [9.876, 5.735, 8.184], [5.714, 4.256, 7.871], [11.91, 5.535, 4.559], [12.831, 0.624, 0.851], [3.178, 12.623, 9.43], [4.643, 10.606, 12.067], [9.05, 9.266, 10.606], [4.127, 5.97, 1.549], [9.245, 9.908, 1.249], [9.948, 3.369, 7.158], [13.573, 5.148, 1.386], [4.039, 8.949, 6.973], [7.846, 7.156, 7.892], [8.203, 2.019, 10.435], [5.926, 11.134, 4.963], [9.304, 1.391, 0.037], [11.771, 8.14, 9.613], [6.807, 6.538, 11.657], [2.47, 11.942, 5.907], [11.142, 13.539, 8.14], [2.551, 13.867, 13.38], [13.497, 7.555, 12.523], [6.233, 8.794, 12.929], [8.302, 0.266, 5.656], [7.58, 4.599, 1.875], [12.763, 12.787, 3.99], [6.435, 3.325, 0.042], [11.626, 0.183, 11.43], [1.787, 5.982, 7.188], [2.387, 2.786, 7.035], [4.533, 3.742, 12.288], [4.895, 0.356, 12.474], [0.597, 7.417, 1.979], [12.355, 4.284, 10.325], [7.742, 7.813, 2.589], [5.987, 11.684, 1.327], [10.997, 11.259, 4.864], [1.254, 11.0, 11.925], [8.9, 10.982, 7.307], [8.378, 11.793, 4.882], [13.61, 0.058, 7.478]], "Se": [[1.495, 13.416, 11.17], [0.259, 0.485, 5.16], [0.226, 7.38, 10.271], [10.524, 6.054, 10.51], [9.417, 5.468, 4.731], [0.798, 1.931, 8.575], [8.338, 11.999, 2.212], [8.562, 6.432, 0.729], [11.289, 0.125, 2.533], [1.062, 11.937, 8.017], [6.083, 6.162, 6.582], [11.463, 9.071, 3.974], [3.583, 3.607, 2.131], [2.498, 6.93, 3.365], [11.383, 11.005, 7.219], [0.603, 11.477, 2.913], [3.802, 1.091, 6.163], [3.15, 10.143, 10.22], [4.852, 11.424, 7.119], [4.391, 5.947, 11.506], [1.845, 4.302, 5.357], [12.268, 5.716, 13.374], [9.318, 13.64, 12.083], [6.415, 0.976, 0.458], [6.733, 8.255, 9.74], [12.933, 12.447, 13.423], [12.292, 3.681, 6.291], [0.923, 1.383, 1.929], [11.855, 7.081, 7.327], [5.978, 5.762, 3.236], [11.96, 9.391, 12.385], [11.986, 2.121, 13.125], [8.15, 10.293, 12.818], [5.29, 8.819, 4.681], [5.134, 1.993, 10.724], [12.08, 3.853, 2.661], [5.708, 9.06, 1.404], [5.826, 12.488, 11.17], [8.518, 3.427, 12.567], [7.376, 4.373, 9.498], [7.214, 0.504, 7.789], [10.615, 0.689, 5.895], [3.366, 4.296, 8.67], [8.602, 11.43, 9.598], [3.055, 11.329, 13.75], [1.621, 7.866, 13.727], [7.126, 2.059, 4.497], [10.724, 2.466, 9.483], [8.408, 8.835, 6.324], [4.748, 12.401, 3.376], [1.903, 9.491, 5.696], [2.204, 3.07, 12.486]]}}, "structure_relaxed_by_dft": {"cubic_cell_side_angstrom": 13.859, "positions_angstrom": {"Ge": [[11.68, 10.504, 0.61], [3.114, 9.441, 3.508], [13.297, 5.138, 8.032], [13.119, 9.503, 2.377], [9.227, 3.289, 3.331], [5.859, 2.133, 6.576], [1.623, 3.428, 0.935], [9.976, 5.784, 8.19], [5.699, 4.258, 7.902], [11.925, 5.451, 4.54], [12.878, 0.518, 0.763], [3.156, 12.656, 9.434], [4.619, 10.561, 11.966], [9.055, 9.326, 10.642], [4.18, 5.993, 1.533], [9.225, 9.847, 1.234], [9.92, 3.502, 7.004], [13.579, 5.079, 1.41], [4.096, 8.957, 7.03], [7.875, 7.133, 7.961], [8.192, 2.033, 10.465], [5.924, 11.131, 4.962], [9.447, 1.442, 0.017], [11.833, 8.179, 9.601], [6.806, 6.527, 11.651], [2.415, 11.924, 5.942], [11.077, 13.558, 8.096], [2.578, 13.789, 13.43], [13.47, 7.542, 12.54], [6.222, 8.795, 12.911], [8.292, 0.262, 5.629], [7.572, 4.599, 1.85], [12.737, 12.723, 3.936], [6.458, 3.345, 13.852], [11.546, 0.457, 11.085], [1.832, 5.99, 7.148], [2.335, 2.782, 6.988], [4.521, 3.769, 12.263], [4.889, 0.334, 12.481], [0.614, 7.35, 2.029], [12.413, 4.327, 10.364], [7.714, 7.871, 2.608], [5.917, 11.71, 1.34], [10.972, 11.24, 4.842], [1.182, 10.968, 11.881], [8.869, 10.942, 7.283], [8.366, 11.801, 4.822], [13.55, 0.022, 7.475]], "Se": [[1.478, 13.41, 11.213], [0.203, 0.439, 5.158], [0.265, 7.338, 10.296], [10.554, 6.089, 10.526], [9.406, 5.236, 4.831], [0.812, 1.863, 8.57], [8.296, 11.976, 2.225], [8.629, 6.469, 0.806], [11.276, 0.022, 2.417], [0.981, 11.887, 8.056], [6.071, 6.194, 6.646], [11.447, 9.036, 4.029], [3.626, 3.619, 2.148], [2.558, 6.928, 3.386], [11.354, 11.047, 7.212], [0.631, 11.419, 2.926], [3.767, 1.133, 6.058], [3.111, 10.136, 10.128], [4.905, 11.444, 7.126], [4.364, 5.979, 11.466], [1.814, 4.314, 5.298], [12.206, 5.767, 13.474], [9.356, 13.686, 12.035], [6.425, 0.984, 0.435], [6.751, 8.299, 9.788], [12.978, 12.312, 13.374], [12.341, 3.644, 6.296], [0.907, 1.361, 1.963], [11.942, 7.132, 7.298], [6.006, 5.767, 3.264], [11.793, 9.27, 12.415], [12.04, 2.123, 13.086], [8.11, 10.379, 12.844], [5.289, 8.821, 4.691], [5.076, 1.977, 10.715], [12.038, 3.785, 2.654], [5.669, 9.086, 1.402], [5.779, 12.469, 11.087], [8.581, 3.491, 12.549], [7.356, 4.407, 9.55], [7.16, 0.496, 7.735], [10.585, 0.752, 5.838], [3.329, 4.252, 8.653], [8.527, 11.469, 9.544], [3.039, 11.256, 13.694], [1.605, 7.884, 13.748], [7.093, 2.026, 4.442], [10.715, 2.506, 9.606], [8.366, 8.803, 6.331], [4.684, 12.393, 3.4], [1.909, 9.456, 5.768], [2.186, 3.089, 12.495]]}}, "run_times": ["melt and quench on a learned NEP in LAMMPS, and an anneal on PET-MAD-S 1.6, 6 runs (100 atoms): 841 to 1,242 s each on 4 vCPUs (AMD EPYC, Intel Xeon).", "r²SCAN+rVV10 relaxation in VASP, 6 runs (100 atoms): 510 to 1,017 s each on 16 vCPUs (AMD EPYC, Intel Xeon).", "r²SCAN response to a field in VASP, 3 runs (100 atoms): 1,156 to 1,528 s each on 16 vCPUs (AMD EPYC, Intel Xeon).", "r²SCAN+rVV10 force constants in VASP, 3 runs (100 atoms): 444 to 748 s each on 16 vCPUs (AMD EPYC).", "r²SCAN+rVV10 elastic constants in VASP, 6 runs (100 atoms): 583 to 904 s each on 16 vCPUs (AMD EPYC, Intel Xeon).", "HSE06 levels in VASP, 4 runs (100 atoms): 135 to 229 s each on 16 vCPUs (AMD EPYC, Intel Xeon).", "r²SCAN optical spectrum in VASP, 4 runs (100 atoms): 331 to 587 s each on 16 vCPUs (AMD EPYC, Intel Xeon).", "r²SCAN response to a field in VASP, with no result: 46 s on 16 vCPUs (Intel Xeon)."]}